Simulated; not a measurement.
{"formula": "PdSeO3", "space_group": "P2_1/m", "property": "point defect", "of": {"defect": "interstitial Cu"}, "method": {"name": "r²SCAN+rVV10 supercell at one k-point, searched from several starting structures in PBEsol, corrected for its size, and set against HSE06's band edges", "program": "VASP 6.6.1, with our DFT code for the band edges and the permittivity, and pydefect 0.10.1 for the correction", "known_error": "Twenty-nine levels of Ti to Cu, nearly all in tetrahedral semiconductors, were 0.2 eV from measured ones on average, but both in gaps of over 3.5 eV were 0.8 too high; formation energies were 0.5 eV off for Schottky and Frenkel pairs, nearly all in halides, and a like calculation of neutral oxygen vacancies was 0.8 eV off."}, "notes": ["Charges from +3 to −3 were calculated, in a supercell of 60 atoms whose images lie 9.9 Å apart. There, at one mean-value k-point, away from Γ, VASP relaxed nine defect structures with PBEsol, and then, with r²SCAN+rVV10, the best at each charge that the defect held. A relaxation stops, often at its first step in the second functional, once it is predicted to gain under 4 meV more in the first or 8 meV in the second, and that gain is counted. One that runs out of steps may have up to 50 meV left. The size correction (after Kumagai and Oba) uses a static permittivity of 5.1 to 7.5 by axis.", "By these energies the crystal can't form from O₂ at 1000 K and 1 bar (−1.10 eV for O), so, of the growths that its competing phases allow, the one that needs the least of that gas is taken, whether or not it is the best. These energies put the crystal 5 meV per atom above its competing phases of other formulas, which is within the functional's error, so it is taken as level with them, which narrows the chemical potentials' range or fixes them. From its element at 0 K, whatever else that would form, it costs 0.97 eV less.", "Where Cu has a partly filled d or f shell, its levels are less sure, since r²SCAN misplaces such a shell. This method has missed carriers that trap themselves on low-spin Co in its oxides, so it may miss one on Pd here, and a level near a band edge may in truth be deeper.", "The remaining notes are on the crystal's structure and ground state.", "In our tests on compounds of Rh, Ir, Pd, Pt or Au with oxygen or a halogen, the gap in r²SCAN+rVV10 was typically 30 to 50% narrower than HSE06's, which may itself be too wide."], "caution": "Some of these results are doubtful; see the notes after them.", "values": {"host_band_gap_eV": 2.84, "stable_charges": [1, 0], "further_charges_may_be_stable": true, "transition_levels": [{"charges": "+1/0", "above_valence_band_eV": null, "below_conduction_band_eV": null}], "formation_energy_with_fermi_level_at_valence_band_top_eV": {"+1": 0.47, "0": null}, "formation_energy_with_fermi_level_in_mid_gap_eV": 1.89, "growth_for_these_energies": {"chemical_potentials_from_elements_at_0_K_eV": {"Cu": -0.97}, "in_equilibrium_with": ["solid PdO from the Materials Project", "solid PdSe₂O₅ from the Materials Project", "solid PdSe from the Materials Project", "solid CuSe₂O₅ from the Materials Project"]}, "unpaired_electrons": {"+1": 0, "0": 1}}, "structure": {"cell": {"a": 3.87, "b": 6.385, "c": 6.112, "beta": 96.4}, "sites": [["Pd", "2a", 0, 0, 0], ["Se", "2e", 0.4376, 0.25, 0.6696], ["O", "2e", 0.2926, 0.25, 0.9411], ["O", "4f", 0.2966, 0.5395, 0.2901]], "relaxed_in": "r²SCAN+rVV10", "starting_structure": "a measured one from the Crystallography Open Database"}, "ground_state": {"method": "r²SCAN+rVV10", "program": "our DFT code", "energy_above_hull_meV_per_atom": 5, "magnetic_order": "none"}, "notes_on_the_results": {"notes": ["Aligned by the mean electrostatic potential, HSE06's valence-band top lies 0.87 eV below r²SCAN+rVV10's, and its conduction-band bottom 0.63 eV above r²SCAN+rVV10's, whose gap is 1.34 eV with the supercell's settings. Unless it is said below, a deep level stays put while those edges move, so its depth changes by that edge's shift.", "At a charge of +1, it has 3 O at 2.03 to 2.20 Å. At a charge of 0, with one unpaired electron and 57% of the atoms' spin on four Pd, it has 3 O at 2.04 to 2.20 Å. At a charge of −1, with two unpaired electrons and 71% of the atoms' spin on two Pd, it has 3 O at 2.12 to 2.19 Å.", "At a charge of 0 the defect can capture a hole from the valence-band top, which frees 1.93 eV. Its luminescence isn't settled, since its level (+1/0) turns on whether one of its orbitals moves with a band edge, which is in doubt, so these numbers are only for information. The atoms then move, by 1.0 amu^½ Å in mass-weighted distance, and give 0.19 eV to phonons, so the emission peaks at 1.74 eV. Of that relaxation, 0.10 eV is the correction for the cell's size, mostly for the ions' polarisation beyond it. The motion and its forces are only those within the cell. By the forces that set off that motion, the phonons' mean energy is 53 meV, and so the Huang–Rhys factor is 3.5. That makes the band 0.23 eV wide at half its height in the cold, and 0.27 eV at 300 K. The two states' parabolas cross 4.1 eV up, which is the classical barrier to capture without light. Any error in HSE06's gap passes into these energies.", "At a charge of −1, but for the move of the conduction-band bottom to HSE06's, electrons are bound hardly more deeply than in the perfect crystal, if at all, and may lie on the host. So that charge isn't counted. Whether a charge more negative than 0 is stable isn't known, since that turns on an energy that this method can't give.", "These numbers aren't settled, and are only for information. With the Fermi level at the valence-band top, the formation energy came out at 2.39 eV at a charge of 0, 4.65 eV at −1, 8.10 eV at −2 and 13.47 eV at −3. Counted from the valence-band top, the runs put the level (+1/0) at 1.93 eV and the level (0/−1) at 2.26 eV.", "The energy at a charge of 0 and the levels beside it aren't settled, since they turn on whether one of its orbitals shifts with a band edge from r²SCAN to HSE06. Each charge's spin was chosen at a k-point that splits degenerate levels, and in PBEsol unless another came close there, so a higher one may be the true one. Only its likeliest places were calculated, so a lower one may have been missed. Only the nearest neighbours are listed, so longer bonds may be left out. In such a compound of Pd, HSE06's gap may be too wide as well as too narrow, and the levels' depths err with it. The edges' error also passes into the formation energies of charged states, and of those with a shallow or localised carrier."]}, "run_times": {"this_property": ["Our DFT code, r²SCAN single point, 2 runs (10 atoms): 4 s (60 k-points) and 9 s (240 k-points) on 4 vCPUs (Intel Xeon 6975P-C).", "Our DFT code, r²SCAN single point with band energies, 4 runs (10 atoms): from 6 s (60 k-points, bands at 29 k-points) to 31 s (60 k-points, bands at 144 k-points) on 4 vCPUs (Intel Xeon), summing to 61 s.", "Our DFT code, HSE06 single point with band energies (10 atoms, 112 k-points, bands at 3 k-points): 76 s on 16 vCPUs (AMD EPYC).", "Our DFT code, r²SCAN DFPT Γ-point phonons, permittivity and Born charges with their ground state (10 atoms, 108 k-points, further k-points of its own for the field's response): 64 s on 4 vCPUs (AMD EPYC 9R45).", "pydefect, finite-size charge corrections, 15 runs: 2 to 3 s each on 4 vCPUs (AMD EPYC), summing to 37 s.", "Its runs, timed or not, include those on the perfect crystal, and any on an element, but not those behind its hull of competing phases."]}}